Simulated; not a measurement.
{"formula": "Mn7GaN2", "space_group": "P4/mmm", "property": "magnetic ground state among collinear orders", "method": {"name": "r²SCAN", "program": "dft", "known_error": "On metals of V to Ni other than oxides and halides in our tests, it told rightly whether a magnet has a net moment or is an antiferromagnet in 82 of 96, made strong magnets' net moments 14% too large on average, and gave moments to 13 of 22 that have no magnetic order. Its competing phases and elements may have used one too. Put on one zero, their energies agreed within 0.13 meV per atom in nine of ten, but about one magnetic run in fifty ended in another state."}, "notes": ["The moments are spins alone, and a site's is that within a sphere whose radius is about 0.4 of its atom's shortest bond.", "A label such as Mn1 counts that element's sites, in the structure's order.", "Moments that are too large can reverse the polarisation's sign, as they do in iron.", "In our tests r²SCAN made most magnetic metals' net moments too large, a few by over half. A weak moment can be several times too large, and even a large one may not be real.", "r²SCAN's large moments on Mn made several metals' volumes over 5% too large in our tests."], "caution": "Some of these results are doubtful; see the notes after them.", "structure": {"cell": {"a": 4, "c": 7.788}, "sites": [["Mn", "1a", 0, 0, 0], ["Mn", "1b", 0, 0, 0.5], ["Mn", "1c", 0.5, 0.5, 0], ["Mn", "4i", 0, 0.5, 0.2561], ["Ga", "1d", 0.5, 0.5, 0.5], ["N", "2g", 0, 0, 0.2521]], "relaxed_in": "r²SCAN", "starting_structure": "a calculated one, made by putting other elements into a structure from the Materials Project or the Crystallography Open Database and relaxing it with the learned potential PET-OMat"}, "values": {"magnetic_order": "ferrimagnetic", "kind_of_order_is_decided_in_this_method": false, "net_moment_μB_per_formula_unit": 9.87, "magnetisation_T": 0.92, "site_moments_μB": {"Mn1": 3.1, "Mn2": -2.69, "Mn3": -4.2, "Mn4": 3.09, "Ga": -0.09, "N": -0.04}, "spin_polarisation_at_fermi_level_percent": -45, "list_of_orders": [{"order": "the ground state's order (spins opposed in all of the Mn2–Mn4 pairs at 2.78 Å, all of the Mn1–Mn3 pairs at 2.79 Å, none of the bridged Mn4–Mn4 pairs at 3.95 Å and all of the Mn1–Mn2 pairs at 3.96 Å)", "energy_meV_per_magnetic_atom": -86}, {"order": "spins opposed in all of the Mn2–Mn4 pairs at 2.78 Å, none of the Mn1–Mn3 pairs at 2.79 Å, none of the bridged Mn4–Mn4 pairs at 3.95 Å and none of the Mn1–Mn2 pairs at 3.96 Å", "energy_meV_per_magnetic_atom": -82}, {"order": "spins opposed in half of the Mn2–Mn4 pairs at 2.78 Å, all of the Mn1–Mn3 pairs at 2.79 Å, none of the bridged Mn4–Mn4 pairs at 3.95 Å and all of the Mn1–Mn2 pairs at 3.96 Å", "energy_meV_per_magnetic_atom": -74}, {"order": "spins opposed in half of the Mn2–Mn4 pairs at 2.78 Å, half of the Mn1–Mn3 pairs at 2.79 Å, all of the bridged Mn4–Mn4 pairs at 3.95 Å and all of the Mn1–Mn2 pairs at 3.96 Å", "energy_meV_per_magnetic_atom": -15.3}, {"order": "parallel spins", "energy_meV_per_magnetic_atom": 0}]}, "measured": ["Measured on Mn3.5Ga0.5N (alloy, perovskite, Pm-3m): saturation moment per atom 0.143 μB (0 K)."], "ground_state": {"method": "r²SCAN", "program": "dft", "energy_above_hull_meV_per_atom": 3}, "notes_on_the_results": {"notes": ["By their coarse meshes of k-points, the list's energies can be several meV off.", "The polarisation is averaged over about 0.1 eV, and is negative since it favours the minority spin.", "The magnetic order is undecided, since the lowest states are too close to rank with confidence. One of them has a net moment of 2.4 μB per formula unit, and the values are for another. Spins are opposed in all of the Mn2–Mn4 pairs at 2.76 Å and in none of the Mn1–Mn4 pairs at 2.82 Å. The pairs that N bridges at over 140° are Mn–N–Mn at 3.89 Å (180°), all opposed; and Mn–N–Mn at 4.00 Å (178°), all parallel.", "This is the lowest state found from 35 collinear starts. The list's distances and energies, per Mn, are from rougher runs with fewer k-points, on the structure relaxed from parallel spins. With the two compared states relaxed and with the full k-points, this state lies 96 meV per Mn below parallel spins. The list leaves out further states, from −72 up."]}}